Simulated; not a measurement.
{"kind": "the pinning of a ferroelectric domain wall by a point defect", "material": "ZrO₂", "phase": "the polar orthorhombic phase (Pca2₁), with its long axis a, its polar and spacer layers of oxygen stacked along b, and its polar axis c. Its non-polar parent is taken as the cubic fluorite", "condition": "on its own relaxed lattice", "wall": "180° wall on (010), with the tetragonal pattern kept and the polar layers in register", "domains": "B is A under the operation (−a,b,−c) about a cation's site of the cubic fluorite. The tetragonal pattern is the oxygen columns' alternating shift along a.", "route": "As the wall moves, each oxygen stays within its own tetrahedron of cations.", "defect": "a vacancy of O, neutral", "site": "at (0.25, 0.25, 0.25) of the non-polar parent's cell. The oxygen's site has 4 cation neighbours in A and 4 in B", "method": "Plane-wave PAW DFT at 0 K, with no applied field and no zero-point energy, in our DFT code, whose builds are named with the runs below. The main method is r²SCAN+rVV10, on whose forces the structures were relaxed. The periodic cell has 264 sites and two walls, and is 56 Å long. Its vectors are held at the clean cell's, midway through a step. The defect repeats every 7.3 Å along the wall, one to 54 Å², and every energy is for that area. One wall was put at 4 places, 5.1 Å apart. At each, the defect began on its own site, wherever the switching had carried that, and its diffusion wasn't searched. Deep in a domain the defect lies 12.7 Å or more from either wall. Each time DFT relaxed it, the learned potential PET-MAD then relaxed 11 shaken copies, and DFT tried the lowest other forms that it found, and those from the wall's other places, if any. PET-MAD also relaxed up to 18 starts each time with one nearby oxygen moved by about 1 Å. DFT tried up to three low forms from those, and any like forms from the other places, short of a hop, which lowered none of the structures. A wall's stated distance leaves out any slide or lean of under a fifth of a step. At its lowest place, the host's moves and any empty site count from a clean cell whose wall lies only about there, which can shift them by 0.1 Å or more. A climbing elastic band joins each place to the next. It began on the clean wall's path, and on another too where PET-MAD found a lower one from other orders of the moving rows. The values in r²SCAN, PBEsol, LDA and HSE06 are single points on the main method's structures, stretched to each one's own lattice, which tend to agree better than separate relaxations would. At this wall the LDA can favour the form halfway through a step, where it usually has no point. So its barriers, which count from a band's ends, can lie far under its highest climbs, as they did by 21 to 69% in three alloys that are rich in Zr. Our DFT code's energies are on a shifted 2×2×1 k-mesh, at a cutoff of 540 eV (510 in HSE06). Its search for lower electronic states was on for each of those points. They began as closed shells, and all of the main method's were also tested with spin.", "numerical_checks": "For 55 cases in AlN, GaN and ZnO, a cell of 1.5 or 2 times the area, with longer columns, changed 54 bindings by 0.012 eV on average (7% of their mean size, and 0.15 eV at most, though some under 0.04 eV rose by half or more), and one by 0.22 eV, or 46% (GaN's N vacancy with a charge of +3, which took another form in the wider cell). But the barrier through the defect, less the clean wall's, fell in 46 of the 47 that have one, on average by about 100% of its mean size, and in nine enough to change its sign. For three defects in PbTiO₃, at 2.25 times the area, those two changes were 27% and 87%. For six at HfO₂'s Pbca wall, at twice the area, they were 7% and 104%, and for a charged vacancy the second changed sign. At another of HfO₂'s (010) walls three bindings fell by 8 to 38%, most for a charged vacancy that had held the wall partway through a step. So barriers, and such bindings, hold only for the cell that is named. Other walls of fluorites, and the niobates, hadn't been compared so. In 16 cases VASP's bindings on the same structures differed by 4% on average. Three times as many shaken copies changed none of 15 defects in AlN, HfO₂ and PbTiO₃ by over 1 meV, but shakes can miss a lower form altogether. Only fluorites can have had such starts, and the method says if they did. ", "series": ["The 180° wall on (010), with the tetragonal pattern kept and the polar layers in register, moving so that each oxygen stays within its own tetrahedron of cations, in ZrO₂, on its own relaxed lattice, with a defect at (0.25, 0.25, 0.25) of the non-polar parent's cell, in a supercell of 264 sites, changing the defect", "The 180° wall on (010), with the tetragonal pattern kept and the polar layers in register, moving so that each oxygen stays within its own tetrahedron of cations, with a vacancy of O, neutral, at (0.25, 0.25, 0.25) of the non-polar parent's cell, in a supercell of 264 sites, changing the crystal"], "lab_check": "No measured wall energy, barrier or binding energy was found for HfO₂ or ZrO₂, so these values are unchecked. Of the first twelve 180° walls calculated in Hf₀.₅Zr₀.₅O₂, the main method's lowest is the one that is locally Pbca, which is the one that has been imaged (PMC8814215). That is a weak test, since earlier calculations agree. A preprint's line scans find more La at two of HfO₂'s walls than in the domains (arXiv:2603.15041), and our mark, set beforehand, was that La paired with a vacancy binds by over 0.05 eV at more than half of the walls. It does so at four of the six that were calculated, one of them by only 0.07 eV, and the other two give no binding, since the vacancy hops. That too is weak, as it tests only a sign, and our rule for telling a hop was settled after those runs.", "frame": "The wall lies in the xy plane, with the domain A above it and B below, and a step moves it upwards, so that B grows. From the non-polar parent, A's cations are shifted against its anions towards +x, and B's towards −x, and at a 90° wall both towards +z as well. A row is a line of atoms along x.", "meanings": "The binding energy is how far the lowest of the wall's places lies below the defect deep in the domain that it prefers. It's about zero or negative for a defect that repels the wall. It's counted from the named site, and another may be far lower even in a domain. The highest climb is the largest rise from any place to a later one as the wall passes, where steps beyond those calculated are taken to have the clean barrier.", "binding_energy_eV": {"r²SCAN+rVV10": -0.017, "r²SCAN": -0.015, "PBEsol": -0.019, "LDA": -0.02, "HSE06": -0.014}, "energy_deep_in_B_less_that_deep_in_A_eV": {"r²SCAN+rVV10": -0.002, "r²SCAN": -0.002, "PBEsol": -0.001, "LDA": -0.001, "HSE06": -0.003}, "clean_wall's_barrier_eV": {"r²SCAN+rVV10": 0.096, "r²SCAN": 0.056, "PBEsol": 0.098, "LDA": 0.174, "HSE06": 0.041}, "barrier_of_the_step_through_the_defect_upwards_and_downwards_eV": {"r²SCAN+rVV10": [0.127, 0.127], "r²SCAN": [0.137, 0.137], "PBEsol": [0.143, 0.143], "LDA": [0.104, 0.104], "HSE06": [0.147, 0.147]}, "highest_climb_to_pass_the_defect_upwards_and_downwards_eV": {"r²SCAN+rVV10": [0.165, 0.167], "r²SCAN": [0.168, 0.17], "PBEsol": [0.2, 0.201], "LDA": [0.222, 0.223], "HSE06": [0.179, 0.182]}, "agreement": "Every method puts the defect's binding energy to the wall within 0.02 of zero. The methods disagree on the sign of the barrier of the step through the defect, as the mean of its two directions, less the clean wall's, and span 166% of the largest value. The methods agree on the sign of the highest climb to pass the defect, in the harder direction, less the clean wall's barrier, and span 65% of the largest value.", "as_the_wall_passes": {"states": ["defect deep in A", "wall 7.7 Å below the defect", "top of band 1", "wall 2.6 Å below the defect", "top of band 2", "wall 2.5 Å above the defect", "top of band 3", "wall 7.5 Å above the defect", "defect deep in B"], "energies_eV": {"r²SCAN+rVV10": [0.0, 0.016, 0.126, 0.038, 0.165, 0.038, 0.126, 0.015, -0.002], "r²SCAN": [0.0, 0.014, 0.084, 0.031, 0.168, 0.031, 0.084, 0.013, -0.002], "PBEsol": [0.0, 0.018, 0.143, 0.057, 0.2, 0.057, 0.144, 0.018, -0.001], "LDA": [0.0, 0.02, 0.222, 0.057, 0.161, 0.057, 0.222, 0.02, -0.001], "HSE06": [0.0, 0.013, 0.069, 0.033, 0.179, 0.032, 0.069, 0.011, -0.003]}}, "in_r²SCAN+rVV10": {"clean_wall_energy_mJ_per_m2": 309, "single_domain": {"lattice_Å": {"a": 5.271, "b": 5.06, "c": 5.083}, "change_of_polarisation_as_the_wall_passes_by_Berry_phases_µC_per_cm2": 107.4}, "deep_in_A": {"a vacancy of O": {"distances_of_the_nearest_counter_ions_from_the_empty_site_Å": [2.09, 2.13, 2.25, 2.3]}, "furthest_move_of_a_host_atom": "O, by 0.09 Å"}, "deep_in_B": {"a vacancy of O": {"distances_of_the_nearest_counter_ions_from_the_empty_site_Å": [2.09, 2.13, 2.25, 2.3]}, "furthest_move_of_a_host_atom": "O, by 0.09 Å"}, "at_the_lowest_of_the_wall's_places": {"a vacancy of O": {"distances_of_the_nearest_counter_ions_from_the_empty_site_Å": [2.08, 2.12, 2.27, 2.33]}, "furthest_move_of_a_host_atom": "O, by 0.09 Å"}}, "from_the_last_filled_level_to_the_first_empty_one_on_the_k-mesh_deep_in_A_deep_in_B_and_at_the_lowest_place_eV": {"r²SCAN+rVV10": [1.69, 1.69, 1.66], "HSE06": [2.32, 2.33, 2.29], "with_the_walls_and_no_defect": {"r²SCAN+rVV10": 4.56, "HSE06": 5.69}}, "structure_in_r²SCAN+rVV10": {"about": "The atoms within 3.9 Å of the defect at the lowest of the wall's places, in Å from it.", "atoms": ["Zr -1.253 -1.332 -0.988", "Zr 1.218 -1.086 1.355", "Zr -1.271 1.283 1.374", "Zr 1.310 1.620 -1.041", "O -2.450 0.224 -0.033", "O 2.476 0.207 -0.003", "O 0.482 0.660 2.375", "O 0.007 2.567 0.310", "O 0.004 -2.631 0.357", "O 0.603 -1.867 -1.968", "O 0.525 0.713 -2.671", "O -2.113 -0.439 2.445", "O -1.977 -0.500 -2.717", "O -2.530 -2.394 0.355", "O 2.554 -2.418 0.356", "O -1.990 2.149 -2.026", "O 0.499 -1.957 3.034", "O -2.528 2.853 0.356", "O 2.552 2.878 0.355", "O 3.021 -0.448 2.411"]}, "run_times": ["r²SCAN+rVV10 relaxation of the unit cell in our DFT code, with starts or steps proposed by the learned potential PET-MAD, and its Berry phases (12 atoms): 42 s on 8 vCPUs (AMD EPYC).", "r²SCAN+rVV10 relaxations and elastic bands of a clean wall in our DFT code, with starts or steps proposed by the learned potential PET-MAD and a rough term for long-range fields (132 atoms): 6,799 s on 16 vCPUs (Intel Xeon).", "r²SCAN+rVV10 single points in our DFT code, with a search for lower electronic states, 3 runs (132 to 264 atoms): 1,105 to 13,989 s each on 16 vCPUs (Intel Xeon, Intel Xeon 6975P-C).", "r²SCAN+rVV10 relaxations and elastic bands of the clean wall in the defect's cell, in our DFT code, with starts or steps proposed by the learned potential PET-MAD (264 atoms): 3,686 s on 32 vCPUs (Intel Xeon).", "r²SCAN+rVV10 relaxations of the defect with the wall at one place, in our DFT code, with starts or steps proposed by the learned potential PET-MAD, 6 runs (263 atoms): 812 to 1,372 s each on 16 vCPUs (Intel Xeon).", "r²SCAN+rVV10 relaxations in our DFT code, where the defect's forms at the wall's places differed, from each other's: 6 s on 16 vCPUs (AMD EPYC).", "a search by the learned potential PET-MAD for forms of the defect with one anion moved far, and r²SCAN+rVV10 relaxations in our DFT code of any low ones, 6 runs (263 atoms): 691 to 1,618 s each on 16 vCPUs (Intel Xeon).", "r²SCAN+rVV10 elastic bands of one step of the wall, in our DFT code, with starts or steps proposed by the learned potential PET-MAD, 3 runs (263 atoms): 3,820 to 12,634 s each on 16 vCPUs (Intel Xeon).", "r²SCAN relaxation of the unit cell in our DFT code, with starts or steps proposed by the learned potential PET-MAD, and its Berry phases (12 atoms): 49 s on 8 vCPUs (AMD EPYC).", "r²SCAN single points in our DFT code, with a search for lower electronic states, 2 runs (263 to 264 atoms): 2,445 to 4,422 s each on 16 vCPUs (Intel Xeon).", "PBEsol relaxation of the unit cell in our DFT code, with starts or steps proposed by the learned potential PET-MAD, and its Berry phases (12 atoms): 51 s on 8 vCPUs (AMD EPYC).", "PBEsol single points in our DFT code, with a search for lower electronic states, 2 runs (263 to 264 atoms): 599 to 627 s each on 16 vCPUs (AMD EPYC, Intel Xeon).", "LDA relaxation of the unit cell in our DFT code, with starts or steps proposed by the learned potential PET-MAD, and its Berry phases (12 atoms): 42 s on 8 vCPUs (AMD EPYC).", "LDA single points in our DFT code, with a search for lower electronic states, 2 runs (263 to 264 atoms): 465 to 1,000 s each on 16 vCPUs (AMD EPYC, Intel Xeon).", "HSE06 relaxation of the unit cell in our DFT code, with starts or steps proposed by the learned potential PET-MAD (12 atoms): 51 s on 8 vCPUs (AMD EPYC).", "HSE06 single points in our DFT code, with a search for lower electronic states (264 atoms): 11,315 s on 32 vCPUs (Intel Xeon).", "HSE06 single points in our DFT code, with a search for lower electronic states (263 atoms): 292 s on one H100."]}